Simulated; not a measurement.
{"series": "Crystals of Cu with 1 ligand bound by 2 C, 1 ligand bound by 2 O", "what_changes": "the ligands, or the crystal's form", "about": "These values are gathered from the members' own records, and the series may have further members that aren't given here. A pair of members is compared in the methods that have both. The methods disagree on it if two put it in opposite orders, each by more than any stated margin, and it's otherwise too close to tell if one is within that margin. Signs are counted likewise. A percentage is null where the mean size is within the margin. Agreement between methods doesn't show that they're right.", "quantities": [{"quantity": "the static energy of sublimation, in kJ/mol", "methods_and_checks": ["Plane-wave PAW DFT in VASP 6.6.1, at 520 eV, without spin–orbit coupling. rev-vdW-DF2 relaxed the crystal, with its cell and in its starting symmetry unless a mode at Γ proved clearly unstable, and the free molecule. r²SCAN-D4, r²SCAN+rVV10 and, in all but the dearest crystals, PBE0-D4 are single points on those structures. The compound is taken to stay this crystal and to evaporate whole: melting, other crystal forms, the loss of a ligand and decomposition weren't calculated, so a value doesn't show that it can be sublimed. In a check against measurements, rev-vdW-DF2 met our marks for enthalpies and temperatures, but missed our mark for changes between like compounds. They're mostly halides, carbonyls, cyclopentadienyls and β-diketonates, with no amide or alkoxide. Some vibrations, single points and gases' shapes were redone after its first scores. On 69 measured crystals the enthalpy's mean error was 13% in rev-vdW-DF2, 13% in r²SCAN-D4, 19% in r²SCAN+rVV10 and 11% in PBE0-D4, with biases of +8%, +3%, +17% and +3%. Part of that is the measurements', as two of one compound differ by 13% on average, in the 39 that have several. In rev-vdW-DF2 the change between 92 like pairs was off by 14 kJ/mol (81% of its mean size), with the right sign in 40 of the 53 changes of 10 kJ/mol or more. On 29, the kelvins at which a measured pressure is reached were off by 8%, 12%, 8% and 12%, in that order of methods, and the pressures by a mean 1.0, 1.6, 1.0 and 1.7 powers of ten. For the 16 metal-organics, hypothetical packings included, log10 of the calculated pressure over the measured one averaged +1.2, +1.9, +0.1 and +2.4, and 9 M(acac)3's entropies of sublimation were 12 to 20% too high, which r²SCAN+rVV10's high enthalpies offset. Hypothetical packings were off by 24% in 25 enthalpies and 15% in 6 temperatures, in rev-vdW-DF2. The worst temperature, ZrBr4's, was off by -44%."], "members": [{"member": "Cu(C7H10)(tfac) (C7H10 is C=C(C)C#CCC; tfac is CC(=O)C=C([O-])C(F)(F)F) in P-1, COD 4000087", "rev-vdW-DF2": 117.9, "r²SCAN-D4": 117.0, "r²SCAN+rVV10": 131.7, "PBE0-D4": 109.3}, {"member": "Cu(C7H10)(C5F7O2) (C7H10 is C=C(C)C#CCC; C5F7O2 is O=C(C(F)=C([O-])C(F)(F)F)C(F)(F)F) in P2_1/c, COD 4000088", "rev-vdW-DF2": 112.5, "r²SCAN-D4": 110.0, "r²SCAN+rVV10": 127.4, "PBE0-D4": 102.7}, {"member": "Cu(C11H19O2)(C8H18Si2) (C11H19O2 is CC(C)CC(=O)C=C([O-])C(C)(C)C; C8H18Si2 is C[Si](C)(C)C#C[Si](C)(C)C) in P2_1/c, COD 4075258", "note": "Free Cu(C11H19O2)(C8H18Si2) has 2 modes under 15 cm⁻¹ in size. Unless it's only a group's turning, such a mode swings too far in the harmonic model, and each may overstate the pressure two to four times.", "rev-vdW-DF2": 143.8, "r²SCAN-D4": 129.4, "r²SCAN+rVV10": 146.3, "PBE0-D4": 126.9}], "agreement": {"margin": 2.0, "all methods": {"on_each_member's_sign": {"agree": 3, "disagree": 0}, "on_each_pair's_order": {"agree": 3, "disagree": 0}}, "r²SCAN-D4 against rev-vdW-DF2": {"on_each_member's_sign": {"agree": 3, "disagree": 0}, "on_each_pair's_order": {"agree": 3, "disagree": 0}, "mean_difference": -5.93, "mean_absolute_difference_as_percent_of_the_mean_size": 4.8, "mean_absolute_difference_in_changes_between_members_as_percent_of_their_mean_size": 43.1}, "r²SCAN+rVV10 against rev-vdW-DF2": {"on_each_member's_sign": {"agree": 3, "disagree": 0}, "on_each_pair's_order": {"agree": 3, "disagree": 0}, "mean_difference": 10.4, "mean_absolute_difference_as_percent_of_the_mean_size": 8.3, "mean_absolute_difference_in_changes_between_members_as_percent_of_their_mean_size": 39.6}, "PBE0-D4 against rev-vdW-DF2": {"on_each_member's_sign": {"agree": 3, "disagree": 0}, "on_each_pair's_order": {"agree": 3, "disagree": 0}, "mean_difference": -11.8, "mean_absolute_difference_as_percent_of_the_mean_size": 9.4, "mean_absolute_difference_in_changes_between_members_as_percent_of_their_mean_size": 26.5}}}, {"quantity": "the temperature at which the crystal's vapour pressure is 133 Pa, in K", "methods_and_checks": ["Plane-wave PAW DFT in VASP 6.6.1, at 520 eV, without spin–orbit coupling. rev-vdW-DF2 relaxed the crystal, with its cell and in its starting symmetry unless a mode at Γ proved clearly unstable, and the free molecule. r²SCAN-D4, r²SCAN+rVV10 and, in all but the dearest crystals, PBE0-D4 are single points on those structures. The compound is taken to stay this crystal and to evaporate whole: melting, other crystal forms, the loss of a ligand and decomposition weren't calculated, so a value doesn't show that it can be sublimed. Every method shares rev-vdW-DF2's harmonic vibrations. The crystal has no thermal expansion or disorder, which overstates the entropy of sublimation and the pressure. The gas is ideal, with one conformer and any mirror image. Above its melting point the real pressure is the liquid's, which is lower. In a check against measurements, rev-vdW-DF2 met our marks for enthalpies and temperatures, but missed our mark for changes between like compounds. They're mostly halides, carbonyls, cyclopentadienyls and β-diketonates, with no amide or alkoxide. Some vibrations, single points and gases' shapes were redone after its first scores. On 69 measured crystals the enthalpy's mean error was 13% in rev-vdW-DF2, 13% in r²SCAN-D4, 19% in r²SCAN+rVV10 and 11% in PBE0-D4, with biases of +8%, +3%, +17% and +3%. Part of that is the measurements', as two of one compound differ by 13% on average, in the 39 that have several. In rev-vdW-DF2 the change between 92 like pairs was off by 14 kJ/mol (81% of its mean size), with the right sign in 40 of the 53 changes of 10 kJ/mol or more. On 29, the kelvins at which a measured pressure is reached were off by 8%, 12%, 8% and 12%, in that order of methods, and the pressures by a mean 1.0, 1.6, 1.0 and 1.7 powers of ten. For the 16 metal-organics, hypothetical packings included, log10 of the calculated pressure over the measured one averaged +1.2, +1.9, +0.1 and +2.4, and 9 M(acac)3's entropies of sublimation were 12 to 20% too high, which r²SCAN+rVV10's high enthalpies offset. Hypothetical packings were off by 24% in 25 enthalpies and 15% in 6 temperatures, in rev-vdW-DF2. The worst temperature, ZrBr4's, was off by -44%."], "members": [{"member": "Cu(C7H10)(tfac) (C7H10 is C=C(C)C#CCC; tfac is CC(=O)C=C([O-])C(F)(F)F) in P-1, COD 4000087", "rev-vdW-DF2": 374.0, "r²SCAN-D4": 371.0, "r²SCAN+rVV10": 420.0, "PBE0-D4": 345.0}, {"member": "Cu(C7H10)(C5F7O2) (C7H10 is C=C(C)C#CCC; C5F7O2 is O=C(C(F)=C([O-])C(F)(F)F)C(F)(F)F) in P2_1/c, COD 4000088", "rev-vdW-DF2": 354.0, "r²SCAN-D4": 346.0, "r²SCAN+rVV10": 404.0, "PBE0-D4": 322.0}, {"member": "Cu(C11H19O2)(C8H18Si2) (C11H19O2 is CC(C)CC(=O)C=C([O-])C(C)(C)C; C8H18Si2 is C[Si](C)(C)C#C[Si](C)(C)C) in P2_1/c, COD 4075258", "note": "Free Cu(C11H19O2)(C8H18Si2) has 2 modes under 15 cm⁻¹ in size. Unless it's only a group's turning, such a mode swings too far in the harmonic model, and each may overstate the pressure two to four times.", "rev-vdW-DF2": 399.0, "r²SCAN-D4": 357.0, "r²SCAN+rVV10": 406.0, "PBE0-D4": 350.0}], "agreement": {"margin": 5.0, "all methods": {"on_each_member's_sign": {"agree": 3, "disagree": 0}, "on_each_pair's_order": {"agree": 1, "disagree": 1, "too_close_to_tell": 1}}, "r²SCAN-D4 against rev-vdW-DF2": {"on_each_member's_sign": {"agree": 3, "disagree": 0}, "on_each_pair's_order": {"agree": 2, "disagree": 1}, "mean_difference": -17.7, "mean_absolute_difference_as_percent_of_the_mean_size": 4.7, "mean_absolute_difference_in_changes_between_members_as_percent_of_their_mean_size": 86.7}, "r²SCAN+rVV10 against rev-vdW-DF2": {"on_each_member's_sign": {"agree": 3, "disagree": 0}, "on_each_pair's_order": {"agree": 1, "disagree": 1, "too_close_to_tell": 1}, "mean_difference": 34.3, "mean_absolute_difference_as_percent_of_the_mean_size": 9.1, "mean_absolute_difference_in_changes_between_members_as_percent_of_their_mean_size": 95.6}, "PBE0-D4 against rev-vdW-DF2": {"on_each_member's_sign": {"agree": 3, "disagree": 0}, "on_each_pair's_order": {"agree": 2, "disagree": 0, "too_close_to_tell": 1}, "mean_difference": -36.7, "mean_absolute_difference_as_percent_of_the_mean_size": 9.8, "mean_absolute_difference_in_changes_between_members_as_percent_of_their_mean_size": 44.4}}}]}